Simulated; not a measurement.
{"formula": "Bi1.5V0.5Te3", "space_group": "R-3m", "property": "random alloy", "of": {"alloy": "(Bi1-xVx)2Te3", "x": 0.25}, "method": {"name": "r²SCAN+rVV10 on a special quasirandom cell of 60 atoms, at 0 K and without the entropy of mixing", "program": "The DFT code, and icet 4.0 for the arrangement", "known_error": "We have no test on such alloys, and in our tests on eight alloys of two metals, the mixing energy missed the measured or fitted one by 17 meV per atom on average, and by 48 in Cu–Au."}, "notes": ["In our tests on metals, r²SCAN made strong magnets' moments 14% too large on average, and gave moments to many that have no magnetic order, which can also shift a mixing energy.", "Without a U, r²SCAN's gap in a compound with moments on an open d shell can be several times too narrow, or missing.", "The distances are means over each shared site's 6 nearest atoms.", "The formation energy is relative to rhombohedral Bi, bcc V and trigonal Te.", "Our list of phases has no other structure of this formula, so none was compared."], "values": {"mixing_energy_meV_per_atom": 16.4, "interaction_parameter_eV_per_shared_site": 0.219, "formation_energy_eV_per_atom": -0.294, "net_spin_moment_μB_per_atom": 0.2, "mean_sizes_of_spin_moments_in_atomic_spheres_μB": {"V": 2.23, "Te": 0.07}, "density_g_per_cm3": 7.33, "volume_Å3_per_atom": 32.7, "volume_above_vegards_law_percent": 0.8, "mean_nearest_neighbour_distances_Å": {"Bi–Te": 3.14, "V–Te": 2.84}}, "structure": {"cell": {"a": 4.29, "c": 30.779}, "sites": [[{"Bi": 0.75, "V": 0.25}, "6c", 0, 0, 0.3975], ["Te", "3a", 0, 0, 0], ["Te", "6c", 0, 0, 0.2168]], "relaxed_in": "r²SCAN+rVV10", "starting_structure": "one between the relaxed Bi2Te3 and V2Te3, both begun in the structure of Bi2Te3, which is a measured one from the Crystallography Open Database"}, "ground_state": {"method": "r²SCAN+rVV10", "program": "dft", "energy_above_hull_meV_per_atom": 52}, "notes_on_the_results": {"notes": ["The cell has no gap in r²SCAN+rVV10, so HSE06 wasn't run.", "By a learned potential, V2Te3 would distort in this structure and gain 27 meV per atom. Its energy and volume leave that out, while the alloy's cell was free to distort, so the mixing energy may be too low, and the departure from Vegard's law may be the distortion's.", "Among measured and predicted phases the hull is of another form of Bi2Te3 (R-3m), V3Te4 (C2/m) and VTe2 (Pa-3), and lies 36 meV per atom below the end members in this structure, from which the mixing energy is taken.", "The mixing energy takes the end members on the cell's own k-points, and would be 15.9 meV per atom with them on their usual meshes. In our tests on small cells of metals, the k-points left errors of up to 4 meV per atom in the mixing energy.", "The cell's spins were started in the ferromagnetic order that was found for V2Te3. No other start was tried, so a lower state may exist, and a real alloy's spins may be disordered. The mixing energy is taken from each end member's own lowest state, which for Bi2Te3 has no moments.", "The structure is the supercell's average, in Bi2Te3's symmetry, and the atoms lie up to 0.41 Å from its sites. A learned potential took the relaxation's first steps, and DFT finished it."]}, "run_times": {"this_property": ["r²SCAN+rVV10 single point, 24 runs: from 7 s (5 atoms, 338 k-points, light settings) to 50 s (5 atoms, 288 k-points, spin-polarised, light settings) on 4 vCPUs (Intel Xeon), summing to 9.4 min.", "r²SCAN+rVV10 single point, 15 runs: from 11 s (10 atoms, 121 k-points, spin-polarised, light settings) to 1.7 min (5 atoms, 576 k-points, spin-polarised) on 16 vCPUs (Intel Xeon), summing to 9.9 min.", "r²SCAN+rVV10 single point (60 atoms, 48 k-points, spin-polarised): 65 min on 32 vCPUs (AMD EPYC).", "r²SCAN+rVV10 relaxation, 6 runs (5 atoms): from 28 s (64 k-points, 5 steps) to 2.1 min (100 k-points, spin-polarised, 9 steps) on 4 vCPUs (Intel Xeon), summing to 5.8 min.", "r²SCAN+rVV10 relaxation, 13 runs: from 31 s (5 atoms, 338 k-points, 8 steps) to 8.2 min (20 atoms, 80 k-points, spin-polarised, 16 steps) on 16 vCPUs (Intel Xeon), summing to 30 min.", "r²SCAN+rVV10 relaxation (60 atoms, 3×3×3 k-mesh, spin-polarised, 7 steps): 3.8 h on 32 vCPUs (AMD EPYC).", "r²SCAN+rVV10 single point with band energies, 2 runs (5 atoms, 144 k-points): 8 s (bands at 23 k-points) and 20 s (bands at 94 k-points) on 4 vCPUs (Intel Xeon).", "r²SCAN+rVV10 single point with band energies (5 atoms, 735 k-points, bands at 482 k-points, spin-polarised): 38 s on 16 vCPUs (Intel Xeon).", "r²SCAN+rVV10+SOC single point with band energies (5 atoms, 100 k-points, bands at 6 k-points): 28 s on 4 vCPUs (Intel Xeon).", "r²SCAN+rVV10+SOC single point with band energies (5 atoms, 100 k-points, with a search for the band edges over many further k-points): 66 s on 16 vCPUs (Intel Xeon).", "The learned potential PET-OMat, first guess at the structure, which DFT may not use (5 atoms): 12 s on 4 vCPUs (AMD EPYC).", "The learned potential PET-OMat, relaxations of the shaken end members, with the choice of their supercell (60 atoms): 57 s on 4 vCPUs (AMD EPYC).", "icet and the learned potential PET-OMat, search for a special quasirandom structure, and its relaxation to start DFT from (60 atoms): 70 s on 4 vCPUs (AMD EPYC).", "Together these used 170 vCPU-hours.", "Of these, the runs added for a random alloy's supercell (methods run: r²SCAN+rVV10, a learned potential) used 169 vCPU-hours.", "A calculation may also rest on runs that weren't added for it.", "Its runs, timed or not, include those on its pure end members."]}}